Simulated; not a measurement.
{"formula": "Y6Sb3AsS2", "space_group": "C2/m", "property": "electric field gradients and quadrupole couplings", "method": {"name": "r²SCAN+rVV10", "program": "dft", "known_error": "In our tests on 74 crystals, 83 quadrupole couplings of various elements lay typically 10% from the measured ones, and within 25% four times in five, though small ones can be far off."}, "notes": ["The gradients are for atoms at rest. Vzz is the tensor's principal value of largest size. A coupling is the size of eQVzz/h, for the isotope's tabulated quadrupole moment Q (Stone, IAEA, INDC(NDS)-0833, 2021). A site's number counts its element's sites in the structure's order.", "Spin–orbit coupling is left out, which can move the gradients at and beside Sb. In our tests it moved some heavy elements' by next to nothing, and Bi's in Bi₂Se₃ by over half."], "values": {"sites": {"Y1": {"Vzz_1e21_V_per_m2": -3.15, "asymmetry": 0.19}, "Y2": {"Vzz_1e21_V_per_m2": -3.27, "asymmetry": 0.23}, "Sb1": {"Vzz_1e21_V_per_m2": 2.71, "asymmetry": 0.17, "isotope": "121Sb", "quadrupole_coupling_size_MHz": 35.6, "highest_NQR_line_MHz": 10.6}, "Sb2": {"Vzz_1e21_V_per_m2": 2.35, "asymmetry": 0.11, "isotope": "121Sb", "quadrupole_coupling_size_MHz": 30.8, "highest_NQR_line_MHz": 9.22}, "As": {"Vzz_1e21_V_per_m2": -2.43, "asymmetry": 0.09, "Vzz_axis": "at 56° to its shortest bond (to Y)", "isotope": "75As", "quadrupole_coupling_size_MHz": 18.3, "highest_NQR_line_MHz": 9.16}, "S": {"Vzz_1e21_V_per_m2": -1.41, "asymmetry": 0.02, "isotope": "33S", "quadrupole_coupling_size_MHz": 2.36, "highest_NQR_line_MHz": 1.18}}}, "structure": {"cell": {"a": 7.219, "b": 12.503, "c": 7.247, "beta": 109.39}, "sites": [["Y", "4i", 0.2436, 0, 0.731], ["Y", "8j", 0.244, 0.3333, 0.7321], ["Sb", "2a", 0, 0, 0], ["Sb", "4g", 0, 0.3337, 0], ["As", "2d", 0, 0.5, 0.5], ["S", "4h", 0, 0.1664, 0.5]], "relaxed_in": "r²SCAN+rVV10", "starting_structure": "a calculated one from the Alexandria database"}, "ground_state": {"method": "r²SCAN+rVV10", "program": "dft", "energy_above_hull_meV_per_atom": 38, "magnetic_order": "none"}, "notes_on_the_results": {"notes": ["By Löwdin's projections, As's p orbital along the axis of Vzz holds 1.36 electrons, and the two across it 1.36 each on average. These counts move charge from anions to cations, so they compare only between sites with like neighbours, and to about 0.03 electron. In our tests an imbalance of under 0.2 electron followed the gradient poorly.", "At Y1, Y2, Sb1, Sb2 and S, a coarser mesh of k-points may change the gradient by up to a quarter, or by 0.04 × 10²¹ V/m² where it is small."]}, "run_times": {"this_property": ["r²SCAN+rVV10 single point with electric field gradients, 2 runs (12 atoms): 15 s (288 k-points) and 28 s (600 k-points) on 16 vCPUs (AMD EPYC).", "r²SCAN+rVV10 single point (12 atoms, 288 k-points): 20 s on 16 vCPUs (AMD EPYC).", "Together these used 17 vCPU-minutes."]}}